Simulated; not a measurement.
{"formula": "K4Ni3F10", "space_group": "I4/mmm", "property": "refractive index and optical absorption", "method": {"name": "r²SCAN+U by independent particles, moved to HSE06's gap, without excitons, local fields, phonons or spin–orbit coupling", "program": "dft", "known_error": "We have no test on magnets, and in our tests on 54 other crystals with direct gaps over 1.2 eV, it missed the refractive index measured below the gap by 3% on average."}, "notes": ["In a magnet one shift for all transitions is crude, and those within an ion's own shell, which colour many such crystals, are missing.", "The onsets share the error of HSE06's gap. In our tests on 44 magnetic insulators of 3d metals, HSE06 missed the measured gap, mostly an edge of absorption, by 0.7 eV on average, and was usually too wide.", "The remaining notes are on the crystal's structure and ground state.", "In our tests on five chlorides and bromides, the gap in r²SCAN with a U was up to 1.5 eV too narrow. We have tested no fluoride, whose gap may be several eV too narrow.", "r²SCAN+U can choose the wrong magnetic order, or give one to a crystal that really has none."], "values": {"refractive_index_at_long_wavelengths": 1.49, "electronic_permittivity": 2.23, "refractive_index_at_589_nm": 1.5, "birefringence_at_long_wavelengths": 0.001, "birefringence_at_589_nm": 0.002, "abbe_number": 72, "onset_of_direct_absorption_at_1_per_μm_eV": 6.5, "onset_above_band_gap_eV": 0.27, "onset_of_direct_absorption_at_10_per_μm_eV": 6.63, "direct_absorption_at_589_nm_per_μm": 0, "efficiency_of_an_ideal_solar_cell_0.5_μm_thick_by_direct_absorption_percent": 0.0}, "structure": {"cell": {"a": 4.015, "c": 29.055}, "sites": [["K", "4e", 0, 0, 0.2975], ["K", "4e", 0, 0, 0.4315], ["Ni", "2a", 0, 0, 0], ["Ni", "4e", 0, 0, 0.1387], ["F", "4c", 0, 0.5, 0], ["F", "4e", 0, 0, 0.0691], ["F", "4e", 0, 0, 0.2073], ["F", "8g", 0, 0.5, 0.1377]], "relaxed_in": "r²SCAN+U (U = 2.4 eV on Ni)", "starting_structure": "a calculated one from the Alexandria database"}, "ground_state": {"method": "r²SCAN+U", "program": "dft", "energy_above_hull_meV_per_atom": 0, "magnetic_order": "antiferromagnetic"}, "notes_on_the_results": {"notes": ["Every transition is moved up by 1.09 eV, which makes the least direct gap 6.25 eV, as in HSE06. The band gap in HSE06 is 6.23 eV, and without phonons nothing is absorbed between the two.", "The transition across r²SCAN+U's least direct gap is forbidden or nearly so: its Kane energy 2|p|²/m is under 0.01 eV. The first transition at that point whose mean Kane energy is 1 eV or more lies 2.21 eV higher.", "The polarisations' onsets lie close together: their spread, from where one reaches 1 per μm to where all do, is 0.04 eV.", "Up to 13 eV, the mean ε₂, smoothed by 0.1 eV, has peaks of 2.0 at 7.1 eV, 0.79 at 8.9 eV, 1.0 at 10.0 eV and 1.3 at 11.4 eV."]}, "run_times": {"this_property": ["HSE06 single point with band energies (34 atoms, 20 k-points, bands at 4 k-points, spin-polarised): 39 s on 32 vCPUs (AMD EPYC).", "r²SCAN+U single point with independent-particle optics (34 atoms, 80 k-points, 40-point k-mesh for the optics, 291 bands, k·p interpolation between the k-points, spin-polarised): 1.9 min on 16 vCPUs (Intel Xeon).", "r²SCAN+U single point with independent-particle optics (34 atoms, 80 k-points, 1 k-point for the optics, 94 empty bands, spin-polarised): 1.8 min on 16 vCPUs (Intel Xeon).", "Together these used 80 vCPU-minutes."]}}